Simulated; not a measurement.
{"formula": "Ti3NiIr2Al3", "space_group": "P-62m", "property": "Bader charges", "method": {"name": "r²SCAN, with Bader's analysis of the density", "program": "our DFT code", "known_error": "In our tests on over 100 crystals, our DFT code's and VASP's mean charges of an element differed by 0.01 e in the median, and by about 0.3 e at most, in perchlorates, where our DFT code's match a calculation with all the electrons."}, "notes": ["A Bader charge is not an oxidation state: in a salt it's usually smaller, and in an alloy it also counts how the atoms share the space.", "Our own script averages the atoms' charges, and gives any maximum of the density on a bond between two like atoms of a non-metal or metalloid to those atoms.", "Electrons between the atoms, as in an electride, count as an atom's unless the density has a maximum there.", "The values leave out spin–orbit coupling."], "structure": {"cell": {"a": 7.113, "c": 3.019}, "sites": [["Ti", "3f", 0.391, 0, 0], ["Ni", "1a", 0, 0, 0], ["Ir", "2d", "1/3", "2/3", 0.5], ["Al", "3g", 0.7368, 0, 0.5]], "relaxed_in": "r²SCAN", "starting_structure": "a calculated one from the Open Quantum Materials Database"}, "values": {"mean_charges_e": {"Ti": 1.46, "Ni": -3.12, "Ir": -2.97, "Al": 1.57}, "mean_basin_volumes_Å3": {"Ti": 9.8, "Ni": 24.2, "Ir": 27.5, "Al": 7.9}}, "ground_state": {"method": "r²SCAN", "program": "our DFT code", "energy_above_hull_meV_per_atom": 21, "magnetic_order": "none"}, "run_times": {"this_property": ["Our DFT code, r²SCAN single point with Bader charges (9 atoms, 784 k-points): 35 s on 4 vCPUs (AMD EPYC)."]}}